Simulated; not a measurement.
{"material": "amorphous As₃₀Ge₁₁Te₄₃S₁₆", "nominal_atomic_percent": {"As": 30.0, "Ge": 11.0, "S": 16.0, "Te": 43.0}, "how_its_cells_were_made": "A learned potential (a NEP) cooled 6 melts of about 100 atoms (starting temperature 1200 K) at 0.7 K/ps, under 0.3 GPa, and another, PET-MAD, annealed them. VASP, in r²SCAN+rVV10 without spin, then relaxed each glass's atoms and volume at 0 K. The melts were cooled under a load, which was chosen to bring six trial glasses near their measured densities. So fast a quench leaves more disorder than a real glass has, and the composition may really crystallise or unmix.", "cell": "Number 6 of 6. One cell's values scatter about the glass's.", "atoms_in_the_cell": {"As": 30, "Ge": 11, "S": 16, "Te": 43}, "structure": {"method": "A learned potential's quench, last relaxed in r²SCAN+rVV10 by our DFT code.", "cubic_cell_side_angstrom": 14.594, "positions_angstrom": {"As": [[12.58, 6.09, 5.11], [13.34, 1.96, 12.77], [0.28, 0.33, 13.85], [1.96, 5.65, 4.2], [3.66, 7.73, 1.76], [13.88, 11.14, 13.77], [10.16, 0.4, 9.0], [9.46, 1.57, 6.9], [0.18, 10.19, 4.42], [4.81, 12.78, 12.68], [11.08, 2.89, 1.38], [12.94, 9.07, 6.85], [5.99, 11.26, 1.98], [1.62, 12.03, 14.06], [10.6, 8.95, 7.65], [3.53, 13.65, 6.33], [5.37, 7.39, 5.51], [5.33, 8.16, 9.64], [8.94, 6.03, 4.51], [8.25, 14.0, 6.56], [12.29, 5.03, 7.36], [12.68, 7.26, 10.89], [12.51, 10.87, 5.15], [0.81, 12.06, 2.89], [2.25, 0.45, 2.56], [1.94, 10.48, 1.36], [7.21, 12.11, 8.69], [8.25, 12.22, 2.53], [14.28, 9.45, 0.91], [9.36, 5.03, 13.08]], "Ge": [[3.52, 6.56, 6.98], [1.78, 0.43, 10.52], [2.75, 6.77, 14.29], [4.95, 0.27, 9.09], [3.15, 3.29, 9.33], [11.32, 7.04, 1.63], [4.17, 4.09, 1.01], [4.69, 5.22, 11.86], [7.04, 11.77, 12.93], [5.69, 11.26, 5.29], [12.79, 0.28, 11.03]], "S": [[3.2, 13.56, 9.56], [6.82, 13.98, 9.93], [12.22, 1.36, 9.13], [4.25, 7.24, 12.71], [3.28, 7.74, 8.83], [2.69, 4.79, 10.89], [1.32, 2.04, 9.01], [0.07, 13.62, 10.68], [1.58, 7.28, 2.68], [4.49, 13.09, 4.39], [2.22, 4.62, 0.09], [5.04, 0.73, 6.92], [4.92, 5.91, 2.17], [4.79, 2.1, 10.33], [1.49, 6.86, 6.05], [10.88, 4.79, 4.32]], "Te": [[4.21, 2.31, 2.92], [10.6, 3.84, 11.11], [1.16, 11.41, 6.54], [13.67, 10.69, 8.79], [7.06, 9.83, 0.11], [4.78, 11.41, 7.82], [4.6, 13.11, 0.65], [6.87, 8.3, 7.43], [9.23, 7.66, 12.46], [7.98, 14.53, 3.92], [12.32, 1.53, 4.83], [7.73, 10.47, 10.75], [5.73, 3.5, 13.57], [13.18, 12.36, 1.42], [4.01, 4.02, 7.0], [11.24, 12.93, 11.58], [3.9, 9.39, 4.72], [14.08, 13.97, 5.77], [7.75, 3.35, 7.73], [14.27, 4.35, 4.03], [8.21, 2.61, 10.6], [11.67, 5.0, 14.35], [10.76, 0.17, 3.11], [7.14, 0.66, 0.75], [0.25, 8.75, 11.36], [14.03, 6.35, 8.86], [0.22, 7.36, 13.82], [10.91, 9.24, 3.83], [3.12, 10.75, 12.34], [1.65, 1.01, 5.09], [11.15, 8.78, 14.12], [8.45, 3.15, 1.05], [8.43, 10.51, 4.55], [10.1, 6.39, 7.83], [10.55, 12.95, 7.24], [11.39, 9.51, 10.18], [0.28, 1.76, 1.45], [2.49, 1.31, 12.83], [8.71, 13.8, 13.3], [6.54, 5.81, 10.14], [8.67, 6.65, 1.92], [7.42, 3.92, 4.75], [11.37, 0.97, 14.19]]}}, "density": {"method": "The volume that VASP's r²SCAN+rVV10 gave after the learned potential's quench.", "known_error": "It was about 4% under the measured density in 32 chalcogenide glasses and films.", "g_per_cm3": 4.83}, "thermal_conductivity": {"method": "Calculated by the harmonic theory of Allen and Feldman, in r²SCAN+rVV10 without spin, by our plane-wave PAW DFT code. That relaxed the cell's atoms again at its volume, to 0.003 eV/Å, and found its force constants by perturbation theory, at 300 eV and Γ. They were interpolated to 4×4×4 wavevectors, with the long-ranged forces of the Born charges. A mode's diffusivity sums its couplings to the others by the heat flux, and we gave that sum's delta function a Gaussian's standard deviation of 0.37 meV, which is four spacings of the lower half of the modes. The modes have Bose–Einstein statistics, and the structure is frozen at every temperature. Anharmonicity, the long free paths of sound waves, any electrons' heat and a film's interfaces are left out.", "known_error": "It usually reads low, and it failed its check on changes. For about 35 chalcogenide glasses and films at room temperature, it gave a median of about 0.75 of the measured value, and 0.6 to 1.15 for eight in ten. Most bulk selenides read about 0.7, as did Ge₂Sb₂Te₅, the best-measured film, while one laboratory's films and two Te-rich glasses mostly read high. It followed the changes among bulk Ge–Ga–Se glasses, but among like tellurides it did worse than assuming none. Other temperatures are unchecked, and many such glasses soften or crystallise below 600 K.", "at_300_k_w_per_m_k": 0.132, "along_x_y_and_z_at_300_k_w_per_m_k": [0.123, 0.125, 0.15], "by_temperature_w_per_m_k": {"100 K": 0.122, "150 K": 0.128, "200 K": 0.131, "250 K": 0.132, "300 K": 0.132, "400 K": 0.133, "500 K": 0.134, "600 K": 0.134}}, "dielectric_response": {"method": "Perturbation theory in r²SCAN+rVV10 by our DFT code, on one shifted k-point, with the ions' part from the harmonic modes at Γ. One soft mode can dominate that part in a cell.", "known_error": "These weren't checked against measurements, and defect levels in a quenched cell's gap can inflate them. In 99 chalcogenide cells the electronic constant was a median 6% above that of a method in VASP, and the static one 9%. In this cell, the program warned that the k-points may be too few for this response.", "electronic_dielectric_constant": 13.8, "static_dielectric_constant": 26.2, "mean_born_charges_e": {"As": 1.07, "Ge": 2.46, "S": -1.84, "Te": -0.69}}, "run_times": ["r²SCAN+rVV10 relaxation, perturbation theory with a field and Allen–Feldman sums in our DFT code (100 atoms): 758 s on 16 vCPUs (AMD EPYC)."]}